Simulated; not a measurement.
{"formula": "Eu3Mg5Si5", "space_group": "Pnma", "property": "Mössbauer parameters", "of": {"nucleus": "151Eu"}, "method": {"name": "r²SCAN", "program": "dft", "known_error": "In our tests its isomer shifts missed 26 measured ones by 1.3 mm/s on average, of a range of 14."}, "notes": ["The parameters are for atoms at rest. Velocities are for the γ ray of 21.54 keV. The coupling is eQVzz, for the ground level's tabulated quadrupole moment Q of +903 mb (Stone, IAEA, INDC(NDS)-0833, 2021). A site's number counts its element's sites in the structure's order.", "The isomer shift is against EuF₃, from the density at the nucleus by a straight line that is fitted to the measured shifts of 26 sites. It spreads the shifts of Eu(II) about half as widely again as they are measured. For Eu(III) it has held only in oxides and a fluoride. Beside Cl and Br, r²SCAN left that ion partly divalent, and its shift 4 mm/s too low. We haven't compared this nucleus's calculated couplings with measured ones.", "Spin–orbit coupling is left out, which can move the gradients at and beside Eu. In our tests it moved some heavy elements' by next to nothing, and Bi's in Bi₂Se₃ by over half.", "The gradients are those of the magnetic state, whose order, uneven filling of the orbitals or slight distortion can give a site a gradient or an asymmetry that the structure's symmetry forbids.", "In a metal, Eu that is really trivalent or of intermediate valence can come out too nearly divalent, with a shift that is several mm/s too low.", "Where the asymmetry is near 1, the signs and Vzz's axis say little.", "The remaining notes are on the crystal's structure and ground state.", "r²SCAN puts Eu's filled 4f levels too high, which narrows the gap of a compound of divalent Eu or closes it, and its volume can be 5% too small.", "r²SCAN can choose the wrong magnetic order in a metal."], "structure": {"cell": {"a": 14.242, "b": 4.446, "c": 18.106}, "sites": [["Eu", "4c", 0.0885, 0.25, 0.1539], ["Eu", "4c", 0.2913, 0.25, 0.987], ["Eu", "4c", 0.3635, 0.25, 0.1924], ["Mg", "4c", 0.0218, 0.25, 0.4396], ["Mg", "4c", 0.0534, 0.25, 0.9571], ["Mg", "4c", 0.266, 0.25, 0.7728], ["Mg", "4c", 0.3362, 0.25, 0.3722], ["Mg", "4c", 0.4635, 0.25, 0.8117], ["Si", "4c", 0.0798, 0.25, 0.8099], ["Si", "4c", 0.092, 0.25, 0.5759], ["Si", "4c", 0.1495, 0.25, 0.3274], ["Si", "4c", 0.2537, 0.25, 0.6169], ["Si", "4c", 0.3661, 0.25, 0.5197]], "relaxed_in": "r²SCAN", "starting_structure": "a calculated one from the Materials Project"}, "values": {"sites": {"Eu1": {"isomer_shift_mm_per_s": -10.2, "quadrupole_coupling_mm_per_s": -5.43, "Vzz_1e21_V_per_m2": -4.32, "asymmetry": 0.34, "Vzz_axis": "at 46° to its shortest bond (to Si)"}, "Eu2": {"isomer_shift_mm_per_s": -10.5, "quadrupole_coupling_mm_per_s": -5.82, "Vzz_1e21_V_per_m2": -4.63, "asymmetry": 0.92, "Vzz_axis": "along b"}, "Eu3": {"isomer_shift_mm_per_s": -8.4, "quadrupole_coupling_mm_per_s": 17.35, "Vzz_1e21_V_per_m2": 13.8, "asymmetry": 0.06, "Vzz_axis": "at 70° to its shortest bond (to Si)"}}, "mean_isomer_shift_mm_per_s": -9.7}, "ground_state": {"method": "r²SCAN", "program": "dft", "energy_above_hull_meV_per_atom": 0, "magnetic_order": "ferromagnetic"}, "notes_on_the_results": {"notes": ["No hyperfine field is given, since in our tests at Eu and Gd its contact part was 3 to 8 times the whole measured field."]}, "run_times": {"this_property": ["r²SCAN single point with electric field gradients, 2 runs (52 atoms, spin-polarised): 5.0 min (60 k-points) and 8.0 min (108 k-points) on 16 vCPUs (AMD EPYC)."]}}